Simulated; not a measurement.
{"formula": "Hf2Mn3Co", "space_group": "R-3m", "property": "magnetic moments under pressure", "method": {"name": "r²SCAN, from cells of slightly less and more volume with the shape and atoms relaxed, at 0 K", "program": "dft", "known_error": "In our tests of r²SCAN on three strongly magnetic metals, the net moment's fall with pressure was within 12% of the measured one in two of them, but three times too small in YFe₂, and in 29 crystals whose d ln m/d ln V was 1 or more, another meta-GGA found no magnetic order in half, and typically differed by a factor of two in the rest."}, "notes": ["r²SCAN can give V, Cr or Mn moments that are too large, or that the real metal lacks, and may then make it far too soft. In one test, on ten metals in which a third or more of the atoms were of those elements and had at least 1 μB, three bulk moduli were 24 to 43% below the measured ones, and the rest within 18%.", "The values leave out spin–orbit coupling.", "The remaining notes are on the crystal's structure and ground state.", "r²SCAN puts the magnetic metals Cr, Fe and Co too low in energy beside many of their compounds, so one that has been made can seem unstable, most of all where that element is among its competing phases.", "r²SCAN can give a metal moments that are too large, or that the real one lacks, and can choose the wrong order.", "r²SCAN's large moments on Mn made several metals' volumes over 5% too large in our tests."], "caution": "The crystal's structure or ground state is in some doubt; see the notes after the results.", "structure": {"cell": {"a": 5.146, "c": 12.048}, "sites": [["Hf", "6c", 0, 0, 0.3751], ["Mn", "9d", 0.5, 0, 0.5], ["Co", "3a", 0, 0, 0]], "relaxed_in": "r²SCAN", "starting_structure": "a guess, made by putting other elements into a known structure and scaling its cell"}, "values": {"log_moment_slope_with_log_volume": 1.31, "hydrostatic_bulk_modulus_GPa": 116}, "ground_state": {"method": "r²SCAN", "program": "dft", "energy_above_hull_meV_per_atom": 36, "magnetic_order": "ferrimagnetic", "kind_of_order_is_decided_in_this_method": false}, "notes_on_the_results": {"notes": ["With 2% less and more volume (steps of 0.02 in ln V), and the shape and atoms relaxed, in the same magnetic order, the pressure changes by +2.29 and −2.34 GPa, which is a bulk modulus of 116 GPa. Each 1% of volume changes a by 0.34% and c by 0.32%.", "The integral of the spin density's size, which is 2.27 μB per atom, changes by −2.88% when squeezed and by +2.35% when stretched, so d ln m/d ln V is 1.31. The net moment changes by −0.149 and +0.089 μB per formula unit.", "The remaining notes are on the crystal's structure and ground state.", "The magnetic order is undecided, since the lowest states are too close to rank with confidence."]}, "run_times": {"this_property": ["r²SCAN relaxation in a fixed cell, 5 runs (6 atoms, 1,024 k-points, spin-polarised): from 12 s to 36 s (both of those: 3 steps) on 16 vCPUs, summing to 1.8 min."]}}